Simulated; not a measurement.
{"formula": "CrRhSe4", "space_group": "C2/m", "property": "orbital make-up of the electronic states", "method": {"name": "r²SCAN+rVV10, with Löwdin's projections of the states", "program": "our DFT code", "known_error": "In our tests on 61 crystals, our DFT code and VASP agreed within 0.05 eV on a centre and 1 point on a share nine times in ten, but another choice of orbitals often changes a share by 10 to 60% of itself, and typically moves a centre by 0.1 eV, or by 0.3 for an early metal's d and 0.7 for a metal's p."}, "notes": ["Our DFT code projects the states on free atoms' orbitals, made orthogonal by Löwdin's method, and our own script averages over energy, so counts and shares are approximate.", "A shell's centre is the mean energy of the middle 80% of its filled states, over all its element's atoms, and its marks are the means around their 10% and 90% points. Its count includes its share of the bonds, so a formally empty shell has one too.", "Energies are from the Fermi level, and states are counted down to −12 eV, or −17 for Cr 3d and Se 4p. A shell may have gaps between its marks, so its centre is a mean and needn't be a level. Weight in a distant band can pull a mark far out, and the centre too.", "Densities of states are of both spins, and are converged to about 5%, except beside narrow peaks and in dips. Those at the Fermi level are averaged over about 0.1 eV, so beside a steep edge they take in its tail.", "The rest of the states lies in shells that aren't named, such as most elements' outer s, or in no orbital, as between the atoms. Most metals' empty p shells aren't projected on, so their neighbours' counts and shares take in part of that weight.", "These states are calculated without spin–orbit coupling, which would split Se 4p.", "The remaining notes are on the crystal's structure and ground state.", "Without a U, r²SCAN+rVV10 can turn an insulating sulfide or selenide with moments into a metal, as r²SCAN did GaV₄S₈ in our tests, though most such metals had no gap in HSE06 either.", "r²SCAN+rVV10 can give a metal moments that are too large, or that the real one lacks, and can choose the wrong order."], "values": {"filled_shells": {"Cr 3d": {"electrons_per_atom": 4.8, "centre_eV": -2.06, "lower_mark_eV": -5.1, "upper_mark_eV": -0.7}, "Rh 4d": {"electrons_per_atom": 7.9, "centre_eV": -2.68, "lower_mark_eV": -4.9, "upper_mark_eV": -0.7}, "Se 4p": {"electrons_per_atom": 4.3, "centre_eV": -3.05, "lower_mark_eV": -5.3, "upper_mark_eV": -0.7}}, "states_at_the_fermi_level_per_eV_per_atom": 0.58, "mean_states_per_eV_per_atom_in_ranges_from_the_fermi_level": {"−1.5 to 0 eV": 0.96, "−0.3 to 0 eV": 0.67, "0 to 0.3 eV": 0.53, "0 to 1.5 eV": 0.24}, "shares_at_the_fermi_level_percent": {"Se 4p": 66, "Rh 4d": 19, "Cr 3d": 12, "the rest": 3}, "states_at_the_fermi_level_per_eV_per_atom_of_its_element": {"Cr 3d": 0.42, "Rh 4d": 0.65, "Se 4p": 0.58}}, "structure": {"cell": {"a": 12.348, "b": 3.616, "c": 6.087, "beta": 118.94}, "sites": [["Cr", "2a", 0, 0, 0], ["Rh", "2d", 0, 0.5, 0.5], ["Se", "4i", 0.129, 0, 0.4663], ["Se", "4i", 0.3708, 0, 0.0349]], "relaxed_in": "r²SCAN+rVV10", "starting_structure": "a calculated one from the Alexandria database"}, "ground_state": {"method": "r²SCAN+rVV10", "program": "our DFT code", "energy_above_hull_meV_per_atom": 102, "magnetic_order": "antiferromagnetic"}, "notes_on_the_results": {"notes": ["Within 1.5 eV of the Fermi level the density of states, per eV and atom and averaged over about 0.1 eV, is highest (1.28) at −1.30 eV. Within 1.5 eV of the Fermi level it is lowest (0.012) at +1.15 eV."]}, "run_times": {"this_property": ["Our DFT code, r²SCAN+rVV10 single point with density of states (12 atoms, 240 k-points, 1,188-point k-mesh for the density of states, spin-polarised): 1.9 min on 16 vCPUs (Intel Xeon)."]}}